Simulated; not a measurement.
{"formula": "NbCoRu", "space_group": "P6_3/mmc", "property": "orbital make-up of the electronic states", "method": {"name": "r²SCAN, with Löwdin's projections of the states", "program": "our DFT code", "known_error": "In our tests on 61 crystals, our DFT code and VASP agreed within 0.05 eV on a centre and 1 point on a share nine times in ten, but another choice of orbitals often changes a share by 10 to 60% of itself, and typically moves a centre by 0.1 eV, or by 0.3 for an early metal's d and 0.7 for a metal's p."}, "notes": ["Our DFT code projects the states on free atoms' orbitals, made orthogonal by Löwdin's method, and our own script averages over energy, so counts and shares are approximate.", "A shell's centre is the mean energy of the middle 80% of its filled states, over all its element's atoms, and its marks are the means around their 10% and 90% points. Its count includes its share of the bonds, so a formally empty shell has one too.", "Energies are from the Fermi level, and states are counted down to −12 eV, or −17 for Nb 4d. A shell may have gaps between its marks, so its centre is a mean and needn't be a level. Weight in a distant band can pull a mark far out, and the centre too.", "Densities of states are of both spins, and are converged to about 5%, except beside narrow peaks and in dips. Those at the Fermi level are averaged over about 0.1 eV, so beside a steep edge they take in its tail.", "The rest of the states lies in shells that aren't named, such as most elements' outer s, or in no orbital, as between the atoms. Most metals' empty p shells aren't projected on, so their neighbours' counts and shares take in part of that weight.", "The remaining notes are on the crystal's structure and ground state.", "r²SCAN puts the magnetic metals Cr, Fe and Co too low in energy beside many of their compounds, so one that has been made can seem unstable, most of all where that element is among its competing phases.", "r²SCAN can give a metal moments that are too large, or that the real one lacks, and can choose the wrong order."], "values": {"filled_shells": {"Nb 4d": {"electrons_per_atom": 4.2, "centre_eV": -2.9, "lower_mark_eV": -4.9, "upper_mark_eV": -0.7}, "Co 3d": {"electrons_per_atom": 7.9, "centre_eV": -1.89, "lower_mark_eV": -3.9, "upper_mark_eV": -0.6}, "Ru 4d": {"electrons_per_atom": 7.3, "centre_eV": -2.76, "lower_mark_eV": -4.7, "upper_mark_eV": -0.8}}, "states_at_the_fermi_level_per_eV_per_atom": 0.58, "mean_states_per_eV_per_atom_in_ranges_from_the_fermi_level": {"−1.5 to 0 eV": 1.49, "−0.3 to 0 eV": 0.6, "0 to 0.3 eV": 0.47, "0 to 1.5 eV": 0.58}, "shares_at_the_fermi_level_percent": {"Co 3d": 29, "Ru 4d": 26, "Nb 4d": 25, "the rest": 20}, "states_at_the_fermi_level_per_eV_per_atom_of_its_element": {"Nb 4d": 0.44, "Co 3d": 0.51, "Ru 4d": 0.45}}, "structure": {"cell": {"a": 4.227, "c": 5.301}, "sites": [["Nb", "2c", "1/3", "2/3", 0.25], ["Co", "2d", "1/3", "2/3", 0.75], ["Ru", "2a", 0, 0, 0]], "relaxed_in": "r²SCAN", "starting_structure": "a calculated one from the Open Quantum Materials Database"}, "ground_state": {"method": "r²SCAN", "program": "our DFT code", "energy_above_hull_meV_per_atom": 36, "magnetic_order": "antiferromagnetic"}, "notes_on_the_results": {"notes": ["Within 1.5 eV of the Fermi level the density of states, per eV and atom and averaged over about 0.1 eV, is highest (2.27) at −1.35 eV. It stays above half of that from −2.68 to −0.43 eV, which reaches beyond those 1.5 eV. Within 1.5 eV of the Fermi level it is lowest (0.23) at +1.20 eV."]}, "run_times": {"this_property": ["Our DFT code, r²SCAN single point with density of states (6 atoms, 700 k-points, 4,212-point k-mesh for the density of states, spin-polarised): 41 s on 16 vCPUs (AMD EPYC)."]}}